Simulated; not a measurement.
{"formula": "NaIr2Ga2", "space_group": "P4/mbm", "property": "electric field gradients and quadrupole couplings", "method": {"name": "r²SCAN", "program": "dft", "known_error": "These runs use's own PAW data, which differ from the ground state's."}, "notes": ["The gradients are for atoms at rest. Vzz is the tensor's principal value of largest size. A coupling is the size of eQVzz/h, for the isotope's tabulated quadrupole moment Q (Stone, IAEA, INDC(NDS)-0833, 2021).", "Spin–orbit coupling is left out, which can move the gradients at and beside Ir. In our tests it moved some heavy elements' by next to nothing, and Bi's in Bi₂Se₃ by over half."], "caution": "Some of these results are doubtful; see the notes after them.", "values": {"sites": {"Na": {"Vzz_1e21_V_per_m2": 1.82, "asymmetry": 0.0, "isotope": "23Na", "quadrupole_coupling_size_MHz": 4.58, "highest_NQR_line_MHz": 2.29}, "Ir": {"Vzz_1e21_V_per_m2": -37.0, "asymmetry": 0.46, "Vzz_axis": "along c (towards a neighbouring Ir)", "isotope": "191Ir", "quadrupole_coupling_size_MHz": 730, "highest_NQR_line_MHz": 378}, "Ga": {"Vzz_1e21_V_per_m2": -5.57, "asymmetry": 0.26, "isotope": "69Ga", "quadrupole_coupling_size_MHz": 23.0, "highest_NQR_line_MHz": 11.6}}}, "structure": {"cell": {"a": 7.367, "c": 2.847}, "sites": [["Na", "2a", 0, 0, 0], ["Ir", "4h", 0.1502, 0.6502, 0.5], ["Ga", "4g", 0.3555, 0.8555, 0]], "relaxed_in": "r²SCAN", "starting_structure": "a calculated one from the Open Quantum Materials Database"}, "ground_state": {"method": "r²SCAN", "program": "dft", "energy_above_hull_meV_per_atom": 0, "magnetic_order": "none"}, "notes_on_the_results": {"notes": ["By Löwdin's projections in the DFT code, Ir's d orbitals hold 8.21 electrons, and dxy + dx²−y² − (dxz + dyz)/2 − dz² is +0.19, with z along the axis of Vzz. These counts move charge from anions to cations, so they compare only between sites with like neighbours, and to about 0.03 electron. A positive imbalance makes Vzz more positive, but uneven p orbitals, which aren't counted, often outweigh it.", "The gradient at Ir is less sure than the known error says.", "At Na and Ga, a coarser mesh of k-points may change the gradient by up to a quarter, or by 0.04 × 10²¹ V/m² where it is small."]}, "run_times": {"this_property": ["r²SCAN single point with electric field gradients (10 atoms, 2,432 k-points): 95 s on 4 vCPUs (Intel Xeon).", "r²SCAN single point with electric field gradients on a coarser k-mesh as a check (10 atoms, 1,152 k-points): 52 s on 4 vCPUs (Intel Xeon).", "r²SCAN single point (10 atoms, 550 k-points): 36 s on 4 vCPUs (Intel Xeon).", "Together these used 12 vCPU-minutes."]}}